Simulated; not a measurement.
{"formula": "ScRu3Ga2", "space_group": "P-3m1", "property": "optical response and colour of a metal", "method": {"name": "r²SCAN", "program": "dft", "known_error": "In our tests on 21 metals, its reflectance near 633 nm missed the measured one by 4 percentage points in the median, but by 19 to 28 in copper, TiN and AuAl₂, and in an earlier test by 38 in VN."}, "notes": ["The spectrum is that of independent particles, without local fields or spin–orbit coupling. The free electrons' damping isn't calculated, but taken as 0.1 eV. The transitions between bands are smeared by 0.1 eV, and their lifetimes, which would smooth peaks and dips, are left out.", "A reflectance is a flat surface's at normal incidence, and the colour is that of its mirror reflection in daylight. They and ε are means over polarisations. The film is free-standing and has that mean ε, and the sunlight is AM1.5G. The sphere is far smaller than the wavelength, and a value for a range is a mean over photon energy. The dip is the lowest clear local minimum from 390 to 750 nm, and its place is only rough.", "The lowest plasmon is taken as the first energy at which ε₁ rises through zero with an ε₂ under 2, or under 5 if that zero is sharp. The strongest peak of energy loss can lie far higher. Over 8 eV ε₁ often grazes zero, so the plasmon can be many eV wide, and another zero could have counted. Its energy hasn't been tested against measurement."], "caution": "The crystal's structure or ground state is in some doubt; see the notes after the results.", "structure": {"cell": {"a": 4.356, "c": 5.237}, "sites": [["Sc", "1a", 0, 0, 0], ["Ru", "1b", 0, 0, 0.5], ["Ru", "2d", "1/3", "2/3", 0.1937], ["Ga", "2d", "1/3", "2/3", 0.6893]], "relaxed_in": "r²SCAN", "starting_structure": "a guess, made by putting other elements into another crystal's structure, and relaxing or resizing it with learned potentials"}, "values": {"unscreened_plasma_energy_of_free_electrons_eV": 4.37, "least_unscreened_plasma_energy_over_polarisations_eV": 3.47, "polarisation_of_plasmon_and_onset": "across c", "lowest_plasmon_eV": 19.18, "interband_onset_eV": null, "reflectance_percent": {"450 nm": 46, "550 nm": 38, "633 nm": 45, "650 nm": 46}, "permittivity_at_633_nm": {"ε1": 1.5, "ε2": 13}, "dip_in_reflectance": {"wavelength_nm": 550, "reflectance_percent": 38}, "interband_ε2": {"0.5 eV": 121, "0.75 eV": 37, "1 eV": 20, "1.25 eV": 15, "1.5 eV": 15, "2 eV": 12, "3 eV": 15, "5 eV": 12}, "colour_CIELAB": {"L*": 70, "a*": 5, "b*": -5, "C*": 7}, "sunlight_absorbed_by_an_opaque_piece_percent": 44, "daylight_through_a_10_nm_film_percent": 35, "width_of_hyperbolic_range_eV": 0.0, "absorption_of_a_small_sphere_in_water_um2_per_um3": {"400 to 700 nm": 13, "700 to 1350 nm": 7.9}, "mean_interband_ε2_from_800_to_2500_nm": 32}, "ground_state": {"method": "r²SCAN", "program": "dft", "energy_above_hull_meV_per_atom": 0, "magnetic_order": "none"}, "notes_on_the_results": {"notes": ["The free electrons' plasma energy is 4.37 eV (4.8 across c and 3.5 along c). The plasmon is given for light polarised across c, where the crystal conducts best. That polarisation's ε₁ first rises through zero at 1.69 eV, but with an ε₂ of 13 that is too damped to count as a plasmon. The lowest zero that is sharp, or has little loss, is the plasmon at 19.18 eV.", "Up to 8 eV, the mean ε₂ of the transitions between bands has local peaks of 17 at 2.8 eV and 17 at 4.4 eV. For light polarised across c, the ε₂ of the transitions between bands is already over 1 at 0.3 eV, the lowest energy that is looked at, so no onset is given. A clear window, in which it stays under 1 just above the plasmon, is looked for only where the plasmon lies under 5 eV.", "At 633 nm, by axis, ε is 2.5 + 12i across c and −0.26 + 14i along c. Depending on the polarisation, it reflects 43% across c and 49% along c, a contrast of 6 points.", "Between 0.5 and 5 eV, a small sphere of it in water absorbs with its most prominent peak at 2.12 eV, where its cross-section for each volume is 15 μm² per μm³ and ε is −0.30 + 12i for the polarisation that absorbs most. By 5 eV that cross-section has risen further, to 45. The sphere's plasmon needs ε₁ near −3.5 and a small ε₂.", "From 1.85 eV to 2.14 eV, ε₁ is negative for one polarisation and positive for another, and that is the widest of several such stretches. But to count as hyperbolic it has to be larger in size than ε₂ in both, and no such range is 0.05 eV wide. Within that stretch it comes nearest at 2.08 eV, where ε is 4.1 + 11i across c and −0.53 + 12i along c.", "The remaining notes are on the crystal's structure and ground state.", "Learned potentials relaxed some other structures of this formula and put them higher, and DFT didn't calculate them, so one may still be lower."]}, "run_times": {"this_property": ["r²SCAN single point with independent-particle optics (6 atoms, 900 k-points, 92 bands, k·p interpolation between the k-points): 46 s on 4 vCPUs (AMD EPYC)."]}}